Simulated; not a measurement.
{"formula": "C12H12F6N2O4Si", "space_group": "P2_1/c", "property": "band gap", "method": {"name": "HSE06, without phonons or spin–orbit coupling, but for the values that name the coupling", "program": "dft", "known_error": "In our tests on crystals of molecules or rare-gas atoms, HSE06's gap was 2 to 4.6 eV narrower than our G₀W₀'s and 3.8 narrower than one measured band gap, though 0.3 above one edge of absorption."}, "notes": ["HSE06's band edges were sought on its k-mesh, at points where the ground state's bands lie at or near their edges, and where its own levels pointed to a narrower gap. So a place that symmetry doesn't fix is usually taken from those bands, and is only rough.", "Coordinates of k are in the reciprocal axes of the conventional cell."], "structure": {"cell": {"a": 9.161, "b": 7.715, "c": 12.83, "beta": 131.4}, "sites": [["N", "4e", 0.2538, 0.1834, 0.3582], ["H", "4e", 0.1201, 0.1425, 0.2663], ["H", "4e", 0.1558, 0.648, 0.0744], ["H", "4e", 0.237, 0.6958, 0.3109], ["H", "4e", 0.2968, 0.1777, 0.7442], ["H", "4e", 0.3618, 0.5923, 0.5414], ["H", "4e", 0.4489, 0.6173, 0.7997], ["Si", "2a", 0, 0, 0], ["C", "4e", 0.1773, 0.0033, 0.4675], ["C", "4e", 0.3156, 0.1242, 0.4801], ["C", "4e", 0.3628, 0.2168, 0.848], ["C", "4e", 0.3828, 0.7293, 0.4051], ["C", "4e", 0.4514, 0.6713, 0.5332], ["C", "4e", 0.499, 0.1681, 0.6022], ["O", "4e", 0.0235, 0.5351, 0.8548], ["O", "4e", 0.2453, 0.5566, 0.0885], ["F", "4e", 0.0424, 0.701, 0.5735], ["F", "4e", 0.0428, 0.5813, 0.3997], ["F", "4e", 0.2374, 0.0483, 0.1229]], "relaxed_in": "r²SCAN+rVV10", "starting_structure": "a measured one from the Crystallography Open Database"}, "values": {"band_gap_eV": 4.56, "gap_type": "indirect", "valence_top_at": "zone-boundary point k = (0, 0.5, 0.5)", "conduction_bottom_at": "zone-boundary point k = (0.5, 0, 0)", "least_direct_gap_eV": 4.68, "least_direct_gap_at": "near k = (0.25, 0.25, 0.25)", "band_gap_with_spin_orbit_eV": 4.56}, "ground_state": {"method": "r²SCAN+rVV10", "program": "dft", "energy_above_hull_meV_per_atom": 172, "band_gap_eV": 3.55, "magnetic_order": "none"}, "notes_on_the_results": {"notes": ["Spin–orbit coupling doesn't change the gap in r²SCAN on this structure, and so is taken not to change HSE06's.", "The remaining notes are on the crystal's structure and ground state.", "Its volume ends 6% smaller than in the measured structure from which it began. The calculation leaves out thermal and zero-point expansion."]}, "run_times": {"this_property": ["HSE06 single point with band energies (74 atoms, 8 k-points, bands at 5 k-points): 66 s on 16 vCPUs (Intel Xeon).", "r²SCAN single point, 2 runs (74 atoms): 12 s (3×3×3 k-mesh) and 17 s (75 k-points) on 16 vCPUs (Intel Xeon).", "r²SCAN single point with band energies, 3 runs (74 atoms, 3×3×3 k-mesh): from 19 s (bands at 44 k-points) to 47 s (bands at 35 k-points) on 16 vCPUs (Intel Xeon), summing to 93 s.", "r²SCAN+SOC single point with band energies (74 atoms, 3×3×3 k-mesh, with a search for the band edges over many further k-points): 37 s on 16 vCPUs (Intel Xeon).", "Together these used 60 vCPU-minutes.", "Of these, the runs added for a study of the band edges with spin–orbit coupling (methods run: r²SCAN, r²SCAN+SOC) used 42 vCPU-minutes.", "A calculation may also rest on runs that weren't added for it."]}}